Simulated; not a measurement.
{"formula": "CoSi", "space_group": "Pm-3m", "property": "surface energy and work function", "of": {"face": "(1 0 0)", "termination": "half a plane of Si, with Co at 1.38 Å beneath it as cut"}, "method": {"name": "r²SCAN on a slab", "program": "dft", "known_error": "In our r²SCAN tests on four faces of Fe and Ni, work functions were 0.25 to 1.0 eV too low, and Fe's mean surface energy matched measurement; other magnets' are untested."}, "notes": ["The slab was started in the crystal's magnetic order, and no other was tried at the face.", "The surface stress is rough: in our test on one face of a metal, it went from 0.8 to 1.9 N/m with the mesh and the thickness.", "The moments are sizes, for each element's outermost atoms, however deep those lie. Each is within a sphere whose radius is about 0.4 of its atom's shortest bond, so a change in that bond at the face changes the value by that alone.", "The cut leaves half of one plane on each side, and a face that ends in a whole plane can have very different values.", "The cut breaks 52.4 Co–Si (2.39 Å) and 13.1 Co–Co (2.76 Å) bonds per nm², for the two new faces together.", "The slab is bare and stoichiometric. A learned potential (PET-OMat) chose its cut and starting positions, from which r²SCAN relaxed it. A reconstruction may have been missed, and no other thickness was tried.", "The remaining notes are on the crystal's structure and ground state.", "A real form can lie above another if it is made at high pressure or temperature. DFT can also misrank two forms, as r²SCAN puts rutile above anatase, and hcp Co above bcc.", "r²SCAN puts the magnetic metals Cr, Fe and Co too low in energy beside many of their compounds, so one that has been made can seem unstable, most of all where that element is among its competing phases.", "r²SCAN can give a metal moments that are too large, or that the real one lacks, and can choose the wrong order."], "caution": "The crystal's structure or ground state is in some doubt; see the notes after the results.", "structure": {"cell": {"a": 2.763}, "sites": [["Co", "1a", 0, 0, 0], ["Si", "1b", 0.5, 0.5, 0.5]], "relaxed_in": "r²SCAN", "starting_structure": "a calculated one from the Materials Project", "slab": {"atoms": 24, "thickness_A": 16.6, "surface_cell": {"a": 3.91, "b": 3.91, "gamma": 90.0}}}, "values": {"surface_energy_J_per_m2": 1.54, "work_function_eV": 4.69, "tensile_surface_stress_averaged_over_directions_N_per_m": 2.4, "outer_atoms_move_out_from_slab_middle_A": {"Si": -0.25}, "moment_within_spheres_of_topmost_atoms_μB": {"Co": 0.72}, "their_moment_within_spheres_in_the_crystal_μB": {"Co": 0.97}}, "measured": ["Measured on CoSi (P213): work function 4.87 eV (polycrystal)."], "ground_state": {"method": "r²SCAN", "program": "dft", "energy_above_hull_meV_per_atom": 154, "magnetic_order": "ferromagnetic"}, "notes_on_the_results": {"notes": ["The remaining notes are on the crystal's structure and ground state.", "The crystal lies 154 meV per atom above another structure of this formula, a measured one (COD 1010036) in space group P2_13."]}, "run_times": {"this_property": ["The learned potential PET-OMat, first guess at the structure, which DFT may not use (2 atoms): 11 s on 4 vCPUs (AMD EPYC).", "The learned potential PET-OMat, screening and relaxations of candidate slabs, 3 runs (at most 96 atoms): from 18 s (1 face) to 41 s (7 faces) on 16 vCPUs (AMD EPYC), summing to 79 s.", "r²SCAN relaxation in a fixed cell, 4 runs (spin-polarised, cell with vacuum): from 21 s (14 atoms, 140 k-points, 5 steps) to 74 s (28 atoms, 60 k-points, 8 steps) on 16 vCPUs (AMD EPYC), summing to 3.2 min.", "r²SCAN single point, 4 runs (spin-polarised): from 18 s (2 atoms, 9,520 k-points) to 96 s (4 atoms, 4,592 k-points) on 4 vCPUs (AMD EPYC), summing to 3.0 min.", "r²SCAN single point, 3 runs (spin-polarised, cell with vacuum): from 45 s (24 atoms, 196 k-points) to 76 s (28 atoms, 112 k-points) on 16 vCPUs (AMD EPYC), summing to 3.1 min.", "Together these used 2.3 vCPU-hours.", "These runs were for 4 cuts of its faces together."]}}